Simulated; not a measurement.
{"material": "amorphous SiO₂/largely crystalline HfO₂ with an oxide layer of Th", "family": "dipole layers between amorphous silica and largely crystalline hafnia", "design": {"dopant": "Th", "codopant": null, "share": 50}, "added_cations_1e14_per_cm2": {"Th": 7.26}, "method": "Learned potentials made this structure. NEP89 quenched the two films, and PET-MAD relaxed them, and then, with every mass set to 25 u, melted the middle of the stack at 5000 K, held it at 3200 K for 4.5 ps, cooled it to 1400 K in 9 ps and then to 100 K, and relaxed it. r²SCAN at 500 eV (PAW, Γ point, dipole correction) then relaxed it for up to 12 steps, towards 0.12 eV/Å. Atoms tagged 0 stayed where the potentials put them, and those tagged 2 moved as one body. The undoped stacks' and crystalline oxides' values were calculated beforehand in the DFT code, with the same PAW files. A threshold shift is the vacuum step of a blank, which is the same stack with a layer of HfO₂, less this stack's.", "check_against_measurements": "This method missed its check: for six elements, differences between mean shifts were 0.32 V off, where 0.25 was allowed and predicting no change gives 0.44. That supports a large change's direction, and not its size. The other quantities are unchecked. No measured shift was compared for Th.", "limits": "There is no silicon channel, gate metal or fixed charge, and the layer was put at the interface by hand. The potentials have no explicit long-range electrostatics. PET-MAD's energies favour large dipoles more than r²SCAN's do, so it probably exaggerates differences between layers. The slab's free faces can set its gap. The melt's height is fixed by an assumed volume for each oxide, which the added thickness mostly repeats.", "note": "This is one small glass. Its step scatters from glass to glass by 0.6 to 1.2 V, depending on the layer, so only the mean of many is a prediction. A state's shares are as the DFT code divides it among the atoms, and another division would give other shares.", "zero_of_the_shifts": "The blank only adds HfO₂ to HfO₂, which should shift nothing, yet its vacuum step lies 0.26 ± 0.05 V from that of the stack with no layer, for an unknown cause. So the zero of these shifts is unsure by about that much, and those from the blank were mostly more negative than the measured ones.", "threshold_shift_of_all_cells_V": {"mean": -0.469, "standard_error": 0.066, "cells": 127, "mean_from_the_stack_with_no_layer": -0.197}, "r2SCAN": {"vacuum_step_hafnia_less_silica_eV": -1.846, "slab_gap_eV": 4.315, "highest_filled_state_shares": {"Si": 0.01, "O": 0.9, "Hf": 0.02, "Th": 0.07}, "lowest_empty_state_shares": {"Si": 0.0, "O": 0.41, "Hf": 0.57, "Th": 0.01}, "threshold_shift_V": 0.453, "largest_force_left_eV_per_angstrom": 0.116, "dopants": {"Th": {"effective_coordination_number": 5.33, "oxygen_bond_angstrom": 2.324, "share_of_its_oxygens_on_Si": 0.3, "share_of_its_oxygens_on_Hf": 0.56}}, "Si_O_Si_bridges": 43, "oxygens_on_one_Si": 10, "O_O_bonds": 0}, "structure_from_the_learned_potentials": {"cell_angstrom": [10.5, 10.5, 30.0], "elements": "Si O O O O O O O O O Si Si O Si O O O O O Si O O Si Si Si O O Si O O O O O Si Si Si Si O O O Si O Si O O Si O Si O O O O O O O Si Si O O Si O Si Si O O Si O O O O O Si Hf Hf O Hf Hf O O O Hf O Hf O O O O O O O O O O O Hf Hf O O O O O O O O O O O Hf O O O Hf O Hf Hf O Hf O O Hf O Hf Hf O O Hf O O Hf O O Hf Hf O Hf O O O Hf O Hf O O Hf O Th O O Th Th Th O O Th O Th O O Th O O O Th O O O O O", "tags": "010010000000111110100001100110100011110101010110101010110010011000011110111212122212222222211122112221121221121212111212122211122111212111121221111111111111111111111111", "positions_angstrom": [[1.001, 0.464, 6.472], [0.787, 9.078, 10.128], [0.733, 9.462, 5.846], [10.414, 1.648, 6.131], [4.14, 10.413, 13.406], [9.079, 9.995, 8.81], [3.467, 5.588, 7.685], [7.79, 6.24, 5.484], [2.524, 7.428, 5.859], [0.857, 7.606, 7.797], [3.625, 1.691, 6.936], [9.263, 5.832, 6.067], [8.511, 1.797, 12.916], [5.164, 10.211, 12.156], [6.224, 0.959, 12.11], [6.849, 3.712, 12.225], [7.067, 6.451, 11.917], [1.061, 4.887, 8.034], [1.081, 1.026, 12.744], [0.24, 6.236, 8.427], [2.949, 3.075, 7.423], [9.174, 3.035, 8.164], [0.988, 7.881, 6.195], [7.821, 5.003, 11.719], [3.596, 2.951, 10.738], [4.939, 6.402, 5.536], [7.831, 2.153, 6.106], [1.0, 1.851, 11.345], [0.016, 6.528, 9.992], [4.55, 7.909, 7.616], [4.902, 2.26, 10.034], [6.599, 3.22, 8.164], [0.977, 0.293, 8.078], [2.572, 4.368, 8.297], [7.349, 2.139, 11.858], [0.088, 10.326, 9.348], [0.467, 7.75, 11.016], [7.522, 8.902, 10.618], [10.41, 6.859, 5.475], [5.717, 8.678, 12.338], [3.802, 6.824, 6.651], [7.828, 2.219, 10.313], [9.294, 2.764, 6.54], [8.015, 4.723, 10.09], [5.089, 1.95, 6.268], [6.48, 7.782, 11.208], [3.002, 4.182, 9.834], [7.906, 3.385, 9.141], [2.478, 1.776, 10.681], [3.947, 0.714, 8.169], [4.478, 10.353, 16.112], [9.305, 6.053, 7.691], [10.486, 1.07, 10.371], [6.349, 5.993, 7.646], [2.176, 0.622, 15.056], [3.445, 10.076, 14.854], [7.565, 9.588, 9.14], [6.233, 4.165, 5.71], [9.802, 8.164, 12.061], [6.339, 5.727, 6.04], [6.504, 0.295, 8.914], [4.985, 0.738, 9.418], [0.835, 1.215, 14.308], [2.498, 0.951, 6.024], [7.126, 8.416, 8.121], [6.422, 2.822, 6.577], [9.533, 4.225, 5.815], [9.107, 5.093, 12.692], [5.612, 7.251, 9.942], [1.642, 8.897, 18.402], [4.543, 10.237, 10.638], [5.906, 7.376, 8.352], [2.038, 2.454, 20.248], [9.233, 2.229, 20.684], [3.874, 1.717, 19.922], [8.702, 7.076, 24.097], [5.159, 8.89, 20.298], [1.698, 8.33, 22.512], [9.574, 2.118, 18.649], [1.702, 0.355, 22.707], [3.451, 9.742, 22.996], [5.201, 8.33, 22.514], [6.908, 5.732, 19.273], [10.454, 5.926, 24.52], [3.451, 3.119, 24.467], [8.701, 5.603, 22.711], [10.451, 8.366, 24.469], [5.199, 3.08, 22.511], [6.947, 3.118, 24.466], [6.95, 8.368, 24.472], [3.452, 0.679, 24.521], [7.328, 2.062, 20.056], [1.284, 6.412, 19.758], [7.88, 7.526, 15.282], [3.451, 4.491, 22.996], [10.451, 9.741, 22.999], [10.354, 8.847, 16.404], [5.13, 4.72, 19.006], [10.452, 3.118, 24.465], [6.95, 0.679, 24.525], [1.702, 3.081, 22.511], [8.499, 9.159, 18.551], [1.653, 3.947, 18.946], [3.452, 5.928, 24.523], [3.336, 9.616, 20.893], [8.7, 8.33, 22.514], [5.203, 0.355, 22.707], [8.046, 1.4, 14.825], [8.207, 4.452, 18.314], [5.2, 5.605, 22.708], [5.238, 9.821, 18.531], [6.951, 9.741, 23.001], [8.068, 0.631, 16.965], [1.703, 7.075, 24.094], [5.45, 3.05, 20.242], [2.038, 1.394, 18.155], [7.722, 2.391, 17.873], [8.7, 0.354, 22.712], [0.562, 2.714, 14.844], [5.202, 1.826, 24.094], [3.748, 7.315, 19.884], [8.701, 1.826, 24.096], [5.2, 7.076, 24.097], [6.949, 5.929, 24.521], [3.423, 4.12, 20.852], [4.084, 1.11, 17.754], [6.969, 9.732, 20.934], [10.452, 0.678, 24.521], [1.702, 1.828, 24.094], [8.929, 6.511, 19.773], [10.417, 9.127, 20.605], [1.842, 8.318, 20.306], [6.95, 4.492, 22.996], [0.452, 1.237, 20.581], [10.452, 4.492, 22.995], [6.137, 5.009, 15.125], [6.838, 4.47, 20.913], [5.699, 2.258, 18.193], [8.457, 8.39, 20.384], [1.704, 5.606, 22.704], [10.272, 5.187, 19.123], [3.447, 8.369, 24.466], [8.7, 3.08, 22.512], [3.214, 5.487, 19.276], [6.169, 1.988, 14.717], [10.427, 10.362, 18.082], [0.664, 3.391, 11.629], [10.258, 3.971, 20.781], [1.563, 7.342, 16.346], [4.774, 3.546, 14.316], [6.843, 9.072, 16.779], [0.186, 6.725, 14.633], [7.493, 9.941, 14.774], [8.057, 5.439, 15.961], [2.861, 5.683, 17.33], [0.928, 5.13, 12.943], [6.854, 6.784, 17.516], [1.592, 6.987, 11.897], [9.4, 8.642, 14.139], [3.758, 2.645, 16.38], [0.05, 5.404, 17.146], [2.859, 8.584, 15.052], [1.776, 3.624, 16.535], [8.286, 3.096, 16.038], [3.849, 3.485, 12.231], [2.494, 4.696, 14.666], [10.025, 0.368, 14.753], [6.561, 7.414, 20.23]]}, "structure_after_r2SCAN": {"cell_angstrom": [10.5, 10.5, 30.0], "elements": "Si O O O O O O O O O Si Si O Si O O O O O Si O O Si Si Si O O Si O O O O O Si Si Si Si O O O Si O Si O O Si O Si O O O O O O O Si Si O O Si O Si Si O O Si O O O O O Si Hf Hf O Hf Hf O O O Hf O Hf O O O O O O O O O O O Hf Hf O O O O O O O O O O O Hf O O O Hf O Hf Hf O Hf O O Hf O Hf Hf O O Hf O O Hf O O Hf Hf O Hf O O O Hf O Hf O O Hf O Th O O Th Th Th O O Th O Th O O Th O O O Th O O O O O", "tags": "010010000000111110100001100110100011110101010110101010110010011000011110111212122212222222211122112221121221121212111212122211122111212111121221111111111111111111111111", "positions_angstrom": [[1.001, 0.464, 6.472], [0.841, 9.064, 10.068], [0.733, 9.462, 5.846], [10.414, 1.648, 6.131], [4.179, 10.615, 13.264], [9.079, 9.995, 8.81], [3.467, 5.588, 7.685], [7.79, 6.24, 5.484], [2.524, 7.428, 5.859], [0.857, 7.606, 7.797], [3.625, 1.691, 6.936], [9.263, 5.832, 6.067], [8.602, 1.82, 12.838], [5.209, 10.218, 12.082], [6.339, 0.892, 12.018], [6.851, 3.694, 12.158], [7.08, 6.434, 11.885], [1.061, 4.887, 8.034], [0.881, 0.876, 12.788], [0.24, 6.236, 8.427], [2.949, 3.075, 7.423], [9.174, 3.035, 8.164], [0.988, 7.881, 6.195], [7.85, 4.996, 11.716], [3.54, 2.92, 10.777], [4.939, 6.402, 5.536], [7.831, 2.153, 6.106], [0.945, 1.77, 11.386], [0.065, 6.488, 10.001], [4.55, 7.909, 7.616], [4.858, 2.246, 10.078], [6.599, 3.22, 8.164], [0.977, 0.293, 8.078], [2.572, 4.368, 8.297], [7.395, 2.118, 11.813], [0.09, 10.299, 9.327], [0.528, 7.75, 10.964], [7.513, 8.904, 10.619], [10.41, 6.859, 5.475], [5.697, 8.668, 12.336], [3.802, 6.824, 6.651], [7.844, 2.204, 10.272], [9.294, 2.764, 6.54], [8.062, 4.721, 10.091], [5.089, 1.95, 6.268], [6.482, 7.778, 11.208], [2.929, 4.119, 9.843], [7.906, 3.385, 9.141], [2.472, 1.692, 10.84], [3.947, 0.714, 8.169], [4.644, 10.582, 15.944], [9.305, 6.053, 7.691], [10.464, 1.01, 10.378], [6.349, 5.993, 7.646], [2.286, 0.772, 15.017], [3.598, 10.271, 14.741], [7.565, 9.588, 9.14], [6.233, 4.165, 5.71], [9.815, 8.156, 11.951], [6.339, 5.727, 6.04], [6.504, 0.295, 8.914], [4.989, 0.739, 9.41], [0.968, 1.448, 14.297], [2.498, 0.951, 6.024], [7.126, 8.416, 8.121], [6.422, 2.822, 6.577], [9.533, 4.225, 5.815], [9.099, 5.049, 12.746], [5.612, 7.246, 9.942], [1.953, 9.127, 18.144], [4.56, 10.199, 10.589], [5.906, 7.376, 8.352], [2.383, 2.65, 20.07], [9.572, 2.383, 20.429], [4.217, 1.921, 19.709], [9.054, 7.228, 23.851], [5.493, 9.132, 20.054], [2.051, 8.482, 22.266], [9.853, 2.059, 18.379], [2.054, 0.508, 22.461], [3.803, 9.894, 22.75], [5.553, 8.482, 22.268], [7.321, 5.928, 18.98], [10.806, 6.078, 24.274], [3.803, 3.271, 24.221], [9.054, 5.756, 22.464], [10.804, 8.518, 24.223], [5.552, 3.232, 22.265], [7.299, 3.27, 24.22], [7.303, 8.521, 24.226], [3.805, 0.831, 24.275], [7.631, 2.27, 19.847], [1.622, 6.641, 19.571], [8.283, 7.767, 15.084], [3.804, 4.643, 22.75], [10.804, 9.893, 22.752], [10.834, 8.946, 15.956], [5.477, 5.026, 18.831], [10.804, 3.27, 24.219], [7.302, 0.831, 24.279], [2.054, 3.233, 22.265], [8.992, 9.345, 18.191], [1.97, 4.152, 18.778], [3.804, 6.08, 24.277], [3.663, 9.842, 20.66], [9.053, 8.482, 22.268], [5.555, 0.507, 22.46], [8.028, 1.578, 14.747], [8.683, 4.582, 18.201], [5.552, 5.757, 22.461], [5.532, 10.09, 18.312], [7.303, 9.893, 22.754], [7.876, 0.826, 16.783], [2.055, 7.228, 23.848], [5.773, 3.315, 20.019], [2.379, 1.654, 17.901], [8.0, 2.582, 17.716], [9.052, 0.506, 22.465], [1.023, 3.052, 14.46], [5.554, 1.978, 23.848], [4.085, 7.566, 19.664], [9.053, 1.979, 23.85], [5.553, 7.228, 23.85], [7.302, 6.082, 24.274], [3.781, 4.313, 20.633], [4.443, 1.354, 17.567], [7.342, 9.923, 20.69], [10.804, 0.831, 24.275], [2.055, 1.98, 23.848], [9.275, 6.739, 19.598], [10.764, 9.34, 20.476], [2.16, 8.566, 20.038], [7.302, 4.644, 22.75], [0.813, 1.469, 20.413], [10.804, 4.644, 22.749], [6.567, 5.27, 14.714], [7.194, 4.697, 20.677], [5.975, 2.607, 17.992], [8.852, 8.658, 20.072], [2.056, 5.758, 22.458], [10.604, 5.402, 18.939], [3.8, 8.522, 24.22], [9.053, 3.232, 22.266], [3.553, 5.736, 19.11], [6.218, 2.2, 14.5], [10.886, 10.572, 17.521], [0.617, 3.307, 11.634], [10.574, 4.141, 20.536], [1.895, 7.264, 15.915], [5.021, 3.932, 14.142], [7.138, 9.122, 16.637], [0.2, 6.686, 14.42], [7.751, 10.079, 14.593], [8.564, 5.612, 15.487], [3.225, 5.826, 17.174], [1.037, 5.125, 12.826], [7.309, 6.798, 17.155], [1.685, 7.065, 11.852], [9.684, 8.974, 13.946], [4.055, 2.92, 16.146], [0.429, 5.522, 16.936], [3.122, 8.74, 14.827], [2.088, 3.776, 16.445], [8.507, 3.268, 15.86], [3.757, 3.576, 12.235], [2.607, 5.223, 14.652], [10.198, 0.884, 15.144], [6.912, 7.755, 19.634]]}, "run_times": ["melt and quench of 2 cells with the learned potential PET-MAD, 64 runs (168 atoms): 2,776 to 5,001 s each on 4 vCPUs (AMD EPYC, Intel Xeon).", "r²SCAN relaxation, 127 runs (168 atoms): 162 to 802 s each on 16 vCPUs (AMD EPYC, Intel Xeon).", "HSE06 single point, 4 runs (168 atoms): 509 to 933 s each on 16 vCPUs (AMD EPYC, Intel Xeon)."]}